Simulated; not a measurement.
{"series": "A molecule parts over two of the surface's atoms (the proton's relay: none; the surface: TiN(111), with a full layer of NH in the places of the next N; the atoms to which its halves are drawn: Ti and NH)", "what_changes": "the etchant", "about": "These values are gathered from the members' own records, and the series may have further members that aren't given here. A pair of members is compared in the methods that have both. The methods disagree on it if two put it in opposite orders, each by more than any stated margin, and it's otherwise too close to tell if one is within that margin. Signs are counted likewise. A percentage is null where the mean size is within the margin. Agreement between methods doesn't show that they're right.", "quantities": [{"quantity": "the largest rise on the whole way from the reactants to the products, any desorption included, in eV", "methods_and_checks": ["Plane-wave PAW DFT on slabs in the DFT code, with no zero-point terms. A learned potential proposed the structures, r²SCAN+rVV10 converged them, and any other method is a single point on those. This sort of step hasn't been checked against measurements. Where 17 saddles from the same search were set against experiments, mostly for small molecules on silicon and metals, r²SCAN+rVV10's energy from the gas was off by 0.38 eV on average (70% of their mean size), and too low in 16. In a related check of 14 measured bonds of H, O, Cl and I atoms to metals, r²SCAN+rVV10 overbound by a mean 12% (28% in the four with a halogen), where RPBE erred by 5%. RPBE has no dispersion term, so can put a state that dispersion binds, as it does a large adsorbed molecule, far too high. The methods' agreement is therefore also counted without it."], "members": [{"member": "HBr", "note": "No saddle was found. Its own record lists a doubt.", "r²SCAN+rVV10": 0.0}, {"member": "HCl", "note": "No saddle was found. Its own record lists a doubt.", "r²SCAN+rVV10": 0.0}, {"member": "HF", "note": "Its own record lists a doubt. Its path also pulls a cation from its site. ", "r²SCAN+rVV10": 0.79, "rev-vdW-DF2": 0.76, "RPBE": 0.89}]}, {"quantity": "the adsorption energy, in eV", "methods_and_checks": ["Plane-wave PAW DFT on slabs in the DFT code, with no zero-point terms. A learned potential proposed the structures, r²SCAN+rVV10 converged them, and any other method is a single point on those. This sort of step hasn't been checked against measurements. Where 17 saddles from the same search were set against experiments, mostly for small molecules on silicon and metals, r²SCAN+rVV10's energy from the gas was off by 0.38 eV on average (70% of their mean size), and too low in 16. In a related check of 14 measured bonds of H, O, Cl and I atoms to metals, r²SCAN+rVV10 overbound by a mean 12% (28% in the four with a halogen), where RPBE erred by 5%. RPBE has no dispersion term, so can put a state that dispersion binds, as it does a large adsorbed molecule, far too high. The methods' agreement is therefore also counted without it."], "members": [{"member": "HBr", "note": "Its own record lists a doubt.", "r²SCAN+rVV10": -0.37, "rev-vdW-DF2": -0.32, "RPBE": 0.05}, {"member": "HCl", "note": "Its own record lists a doubt.", "r²SCAN+rVV10": -0.38, "rev-vdW-DF2": -0.32, "RPBE": 0.02}, {"member": "HF", "note": "Its own record lists a doubt. Its path also pulls a cation from its site.", "r²SCAN+rVV10": -0.5, "rev-vdW-DF2": -0.42, "RPBE": -0.15}], "agreement": {"margin": 0.03, "all methods but RPBE": {"on_each_member's_sign": {"agree": 3, "disagree": 0}, "on_each_pair's_order": {"agree": 2, "disagree": 0, "too_close_to_tell": 1}}, "all methods": {"on_each_member's_sign": {"agree": 1, "disagree": 1, "too_close_to_tell": 1}, "on_each_pair's_order": {"agree": 2, "disagree": 0, "too_close_to_tell": 1}}, "rev-vdW-DF2 against r²SCAN+rVV10": {"on_each_member's_sign": {"agree": 3, "disagree": 0}, "on_each_pair's_order": {"agree": 2, "disagree": 0, "too_close_to_tell": 1}, "mean_difference": 0.0633, "mean_absolute_difference_as_percent_of_the_mean_size": 15.2, "mean_absolute_difference_in_changes_between_members_as_percent_of_their_mean_size": 23.1}, "RPBE against r²SCAN+rVV10": {"on_each_member's_sign": {"agree": 1, "disagree": 1, "too_close_to_tell": 1}, "on_each_pair's_order": {"agree": 2, "disagree": 0, "too_close_to_tell": 1}, "mean_difference": 0.39, "mean_absolute_difference_as_percent_of_the_mean_size": 93.6, "mean_absolute_difference_in_changes_between_members_as_percent_of_their_mean_size": 53.8}}}, {"quantity": "the reaction energy, in eV", "methods_and_checks": ["Plane-wave PAW DFT on slabs in the DFT code, with no zero-point terms. A learned potential proposed the structures, r²SCAN+rVV10 converged them, and any other method is a single point on those. This sort of step hasn't been checked against measurements. Where 17 saddles from the same search were set against experiments, mostly for small molecules on silicon and metals, r²SCAN+rVV10's energy from the gas was off by 0.38 eV on average (70% of their mean size), and too low in 16. In a related check of 14 measured bonds of H, O, Cl and I atoms to metals, r²SCAN+rVV10 overbound by a mean 12% (28% in the four with a halogen), where RPBE erred by 5%. RPBE has no dispersion term, so can put a state that dispersion binds, as it does a large adsorbed molecule, far too high. The methods' agreement is therefore also counted without it."], "members": [{"member": "HBr", "note": "Its own record lists a doubt. Its path ends as Br (held as an anion, with a Bader charge of -0.7, near the surface but with no covalent bond to it) + *NH–H.", "r²SCAN+rVV10": -1.0, "rev-vdW-DF2": -0.89, "RPBE": -0.49}, {"member": "HCl", "note": "Its own record lists a doubt. Its path ends as Cl (held as an anion, with a Bader charge of -0.7, near the surface but with no covalent bond to it) + *NH–H.", "r²SCAN+rVV10": -0.75, "rev-vdW-DF2": -0.68, "RPBE": -0.29}, {"member": "HF", "note": "Its own record lists a doubt. Its path also pulls a cation from its site. Its path ends as F (on 1 Ti) + *NH–H. ", "r²SCAN+rVV10": -0.45, "rev-vdW-DF2": -0.29, "RPBE": -0.36}], "agreement": {"margin": 0.03, "all methods but RPBE": {"on_each_member's_sign": {"agree": 3, "disagree": 0}, "on_each_pair's_order": {"agree": 3, "disagree": 0}}, "all methods": {"on_each_member's_sign": {"agree": 3, "disagree": 0}, "on_each_pair's_order": {"agree": 2, "disagree": 1}}, "rev-vdW-DF2 against r²SCAN+rVV10": {"on_each_member's_sign": {"agree": 3, "disagree": 0}, "on_each_pair's_order": {"agree": 3, "disagree": 0}, "mean_difference": 0.113, "mean_absolute_difference_as_percent_of_the_mean_size": 15.5, "mean_absolute_difference_in_changes_between_members_as_percent_of_their_mean_size": 16.4}, "RPBE against r²SCAN+rVV10": {"on_each_member's_sign": {"agree": 3, "disagree": 0}, "on_each_pair's_order": {"agree": 2, "disagree": 1}, "mean_difference": 0.353, "mean_absolute_difference_as_percent_of_the_mean_size": 48.2, "mean_absolute_difference_in_changes_between_members_as_percent_of_their_mean_size": 76.4}}}]}